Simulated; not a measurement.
{"material": "amorphous SiO₂/largely crystalline HfO₂ with an oxide layer of 75% Ga and 25% Y", "family": "dipole layers between amorphous silica and largely crystalline hafnia", "design": {"dopant": "Ga", "codopant": "Y", "share": 25}, "added_cations_1e14_per_cm2": {"Ga": 5.44, "Y": 1.81}, "method": "Learned potentials made this structure. NEP89 quenched the two films, and PET-MAD relaxed them, and then, with every mass set to 25 u, melted the middle of the stack at 5000 K, held it at 3200 K for 4.5 ps, cooled it to 1400 K in 9 ps and then to 100 K, and relaxed it. r²SCAN at 500 eV (PAW, Γ point, dipole correction) then relaxed it for up to 12 steps, towards 0.12 eV/Å. Atoms tagged 0 stayed where the potentials put them, and those tagged 2 moved as one body. The undoped stacks' and crystalline oxides' values were calculated beforehand in the DFT code, with the same PAW files. A threshold shift is the vacuum step of a blank, which is the same stack with a layer of HfO₂, less this stack's.", "check_against_measurements": "This method missed its check: for six elements, differences between mean shifts were 0.32 V off, where 0.25 was allowed and predicting no change gives 0.44. That supports a large change's direction, and not its size. The other quantities are unchecked. No measured shift was compared for Ga. Measured with Y alone, in other stacks: −0.14 V for 0.1 nm of its oxide, and −0.22 V for 0.7 nm (Zheng et al., IEEE Transactions on Electron Devices, 2022).", "limits": "There is no silicon channel, gate metal or fixed charge, and the layer was put at the interface by hand. The potentials have no explicit long-range electrostatics. PET-MAD's energies favour large dipoles more than r²SCAN's do, so it probably exaggerates differences between layers. The slab's free faces can set its gap. The melt's height is fixed by an assumed volume for each oxide, which the added thickness mostly repeats.", "note": "This is one small glass. Its step scatters from glass to glass by 0.6 to 1.2 V, depending on the layer, so only the mean of many is a prediction. A state's shares are as the DFT code divides it among the atoms, and another division would give other shares.", "zero_of_the_shifts": "The blank only adds HfO₂ to HfO₂, which should shift nothing, yet its vacuum step lies 0.26 ± 0.05 V from that of the stack with no layer, for an unknown cause. So the zero of these shifts is unsure by about that much, and those from the blank were mostly more negative than the measured ones. This layer's mean shift is negative from the blank and positive from the stack with no layer, so the calculation doesn't show which way it moves a threshold.", "threshold_shift_of_all_cells_V": {"mean": -0.03, "standard_error": 0.063, "cells": 128, "mean_from_the_stack_with_no_layer": 0.234}, "r2SCAN": {"vacuum_step_hafnia_less_silica_eV": -1.628, "slab_gap_eV": 3.721, "highest_filled_state_shares": {"O": 0.95, "Si": 0.02, "Hf": 0.01, "Ga": 0.0, "Y": 0.01}, "lowest_empty_state_shares": {"O": 0.57, "Si": 0.04, "Hf": 0.07, "Ga": 0.32, "Y": 0.01}, "threshold_shift_V": 0.04, "largest_force_left_eV_per_angstrom": 0.094, "dopants": {"Ga": {"effective_coordination_number": 3.94, "oxygen_bond_angstrom": 1.861, "share_of_its_oxygens_on_Si": 0.29, "share_of_its_oxygens_on_Hf": 0.47}, "Y": {"effective_coordination_number": 5.43, "oxygen_bond_angstrom": 2.285, "share_of_its_oxygens_on_Si": 0.18, "share_of_its_oxygens_on_Hf": 0.73}}, "Si_O_Si_bridges": 47, "oxygens_on_one_Si": 4, "O_O_bonds": 0}, "structure_from_the_learned_potentials": {"cell_angstrom": [10.5, 10.5, 29.0], "elements": "O Si O O Si O O O O O O O Si Si O O Si Si O O Si O O O O O O Si Si O Si Si O Si Si Si O Si O O O Si Si O O O O O Si Si O O Si Si O O O O O O Si O O O O Si O O O O Si O O O O Hf O O Hf O O O O O O O Hf O O O O O O Hf O O O O Hf O O O Hf Hf O O Hf Hf O O O O O O O O Hf O Hf O Hf Hf O Hf O Hf O Hf O Hf Hf O Hf O O Hf O Hf Hf O O Hf O Hf O O Ga Ga Y O O O Ga O Ga Y O Ga Ga O O O O O", "tags": "11101010001001110000010010011111101100010101111100010010000101001011001012222211221111222121212211221211112221111112122212222121211121212221121111111111111111111111", "positions_angstrom": [[1.969, 5.145, 10.246], [2.064, 7.72, 12.063], [9.47, 1.925, 11.775], [10.174, 3.996, 5.417], [5.148, 0.387, 11.388], [6.128, 1.006, 5.895], [5.392, 1.395, 10.136], [4.032, 7.667, 8.518], [0.287, 7.834, 7.733], [8.171, 8.088, 8.082], [5.152, 3.98, 13.26], [9.475, 1.37, 5.808], [5.433, 10.312, 6.789], [2.884, 3.892, 9.808], [9.663, 8.468, 10.092], [6.846, 0.406, 12.081], [9.619, 8.668, 8.483], [2.504, 10.096, 7.051], [2.319, 4.42, 5.795], [2.261, 8.677, 6.249], [0.765, 8.012, 6.188], [7.344, 7.088, 10.258], [1.303, 0.606, 6.678], [10.314, 9.224, 5.578], [9.644, 6.104, 11.263], [5.412, 8.695, 6.472], [7.575, 3.194, 5.719], [0.527, 5.162, 11.122], [3.703, 8.833, 14.276], [4.254, 3.732, 10.718], [8.766, 7.447, 11.048], [7.907, 1.716, 11.411], [10.234, 4.138, 9.99], [4.936, 7.294, 7.214], [5.175, 3.09, 11.93], [0.665, 2.361, 11.722], [6.409, 2.52, 8.021], [6.594, 1.3, 9.082], [6.242, 6.45, 7.661], [1.849, 2.571, 10.498], [8.523, 5.543, 8.641], [1.111, 10.165, 13.474], [10.264, 0.127, 6.462], [7.982, 1.237, 9.857], [4.933, 9.692, 13.62], [3.288, 7.743, 13.124], [7.494, 4.269, 15.545], [8.398, 8.129, 12.438], [9.132, 2.937, 6.125], [0.816, 5.0, 6.049], [6.099, 10.469, 8.272], [2.526, 7.858, 10.525], [6.217, 2.586, 6.396], [9.75, 4.507, 8.515], [1.269, 6.323, 12.295], [9.269, 3.171, 7.73], [0.504, 5.069, 7.647], [4.152, 6.164, 6.338], [0.719, 6.55, 5.485], [4.413, 9.617, 10.67], [3.755, 4.588, 6.568], [6.405, 1.782, 15.02], [2.544, 9.824, 8.643], [3.454, 4.271, 8.132], [1.146, 9.036, 12.301], [7.463, 6.754, 8.654], [4.564, 1.567, 12.369], [6.854, 2.941, 11.649], [3.888, 0.28, 6.648], [4.923, 3.544, 6.07], [3.422, 8.78, 9.575], [9.679, 10.195, 7.925], [1.363, 0.773, 19.725], [2.752, 2.59, 21.563], [0.026, 2.581, 21.758], [4.156, 7.831, 22.053], [2.784, 0.832, 23.514], [8.036, 0.833, 23.514], [2.578, 6.065, 19.438], [6.559, 7.942, 19.56], [0.02, 6.078, 21.762], [8.03, 4.332, 23.529], [4.084, 6.176, 17.941], [6.323, 2.507, 17.897], [6.513, 9.851, 17.616], [6.744, 6.599, 17.433], [9.403, 4.328, 22.054], [2.78, 4.33, 23.524], [0.345, 0.826, 23.573], [3.922, 7.821, 19.862], [2.743, 6.075, 21.566], [9.071, 7.866, 19.929], [7.993, 6.076, 21.568], [5.187, 7.932, 18.1], [8.002, 2.592, 21.568], [0.026, 9.576, 21.754], [9.087, 9.47, 17.738], [4.009, 9.628, 18.02], [1.494, 2.58, 23.146], [8.033, 7.829, 23.519], [1.205, 9.8, 17.697], [5.591, 7.836, 23.583], [3.018, 6.073, 15.982], [0.019, 4.33, 18.162], [3.827, 2.462, 17.998], [1.369, 4.342, 19.722], [4.156, 4.332, 22.053], [6.744, 2.584, 23.15], [5.272, 9.58, 21.761], [1.434, 7.741, 19.254], [6.635, 0.818, 19.764], [9.156, 4.448, 19.917], [9.165, 0.809, 19.768], [3.904, 4.309, 19.839], [9.235, 6.016, 17.793], [0.341, 7.829, 23.578], [7.905, 6.22, 19.4], [5.596, 0.832, 23.576], [9.408, 7.827, 22.05], [5.589, 4.332, 23.582], [7.859, 9.562, 19.467], [4.162, 0.834, 22.049], [2.78, 7.829, 23.521], [6.74, 6.081, 23.153], [5.277, 2.585, 21.76], [7.678, 2.712, 19.483], [5.269, 6.084, 21.767], [2.461, 9.525, 19.387], [2.75, 9.579, 21.565], [5.051, 4.141, 18.095], [10.462, 0.788, 18.142], [4.789, 4.507, 16.137], [1.492, 9.576, 23.145], [2.443, 9.899, 14.409], [8.002, 9.579, 21.566], [2.422, 2.539, 19.482], [0.338, 4.328, 23.579], [9.413, 0.828, 22.048], [6.742, 9.581, 23.148], [3.886, 0.833, 19.96], [10.126, 4.159, 15.986], [1.488, 6.076, 23.15], [6.637, 4.532, 19.379], [5.152, 0.858, 18.394], [1.347, 7.114, 15.496], [8.948, 2.931, 17.991], [8.723, 2.95, 16.094], [8.936, 8.595, 14.069], [0.494, 5.381, 14.312], [9.136, 1.161, 16.287], [2.397, 4.77, 14.771], [0.547, 3.921, 12.329], [8.017, 5.97, 16.235], [7.512, 9.597, 14.824], [6.311, 0.29, 14.002], [0.264, 7.799, 17.265], [1.172, 1.172, 12.749], [5.781, 3.553, 14.902], [7.958, 10.26, 16.45], [10.266, 9.835, 14.318], [1.604, 5.664, 17.587], [4.086, 7.918, 15.607], [9.076, 7.085, 15.208], [1.01, 2.517, 17.922]]}, "structure_after_r2SCAN": {"cell_angstrom": [10.5, 10.5, 29.0], "elements": "O Si O O Si O O O O O O O Si Si O O Si Si O O Si O O O O O O Si Si O Si Si O Si Si Si O Si O O O Si Si O O O O O Si Si O O Si Si O O O O O O Si O O O O Si O O O O Si O O O O Hf O O Hf O O O O O O O Hf O O O O O O Hf O O O O Hf O O O Hf Hf O O Hf Hf O O O O O O O O Hf O Hf O Hf Hf O Hf O Hf O Hf O Hf Hf O Hf O O Hf O Hf Hf O O Hf O Hf O O Ga Ga Y O O O Ga O Ga Y O Ga Ga O O O O O", "tags": "11101010001001110000010010011111101100010101111100010010000101001011001012222211221111222121212211221211112221111112122212222121211121212221121111111111111111111111", "positions_angstrom": [[2.01, 5.285, 10.172], [2.143, 7.936, 11.99], [9.555, 2.161, 11.61], [10.174, 3.996, 5.417], [5.149, 0.435, 11.497], [6.128, 1.006, 5.895], [5.437, 1.38, 10.178], [4.032, 7.667, 8.518], [0.287, 7.834, 7.733], [8.171, 8.088, 8.082], [5.268, 4.325, 13.01], [9.475, 1.37, 5.808], [5.433, 10.312, 6.789], [2.901, 4.003, 9.737], [9.701, 8.462, 10.08], [7.074, 0.706, 12.072], [9.619, 8.668, 8.483], [2.504, 10.096, 7.051], [2.319, 4.42, 5.795], [2.261, 8.677, 6.249], [0.765, 8.012, 6.188], [7.364, 7.086, 10.262], [1.303, 0.606, 6.678], [10.314, 9.224, 5.578], [9.674, 6.206, 11.418], [5.412, 8.695, 6.472], [7.575, 3.194, 5.719], [0.602, 5.322, 11.084], [3.868, 9.253, 13.993], [4.304, 3.846, 10.586], [8.763, 7.51, 11.048], [7.995, 1.916, 11.273], [10.252, 4.271, 10.01], [4.936, 7.294, 7.214], [5.294, 3.315, 11.767], [0.708, 2.603, 11.58], [6.409, 2.52, 8.021], [6.594, 1.3, 9.082], [6.242, 6.45, 7.661], [1.88, 2.733, 10.35], [8.523, 5.543, 8.641], [1.214, 10.462, 13.32], [10.264, 0.127, 6.462], [8.028, 1.299, 9.769], [5.085, 10.068, 13.134], [3.413, 8.017, 13.026], [7.516, 4.84, 15.255], [8.359, 8.345, 12.346], [9.132, 2.937, 6.125], [0.816, 5.0, 6.049], [6.099, 10.469, 8.272], [2.552, 7.955, 10.464], [6.217, 2.586, 6.396], [9.75, 4.507, 8.515], [1.384, 6.536, 12.181], [9.269, 3.171, 7.73], [0.504, 5.069, 7.647], [4.152, 6.164, 6.338], [0.719, 6.55, 5.485], [4.418, 9.694, 10.658], [3.755, 4.588, 6.568], [6.31, 2.245, 14.973], [2.544, 9.824, 8.643], [3.454, 4.271, 8.132], [1.218, 9.244, 12.238], [7.463, 6.754, 8.654], [4.755, 1.826, 12.376], [6.947, 3.171, 11.419], [3.888, 0.28, 6.648], [4.923, 3.544, 6.07], [3.487, 8.844, 9.545], [9.679, 10.195, 7.925], [1.445, 1.527, 19.361], [2.816, 3.36, 21.193], [0.091, 3.351, 21.388], [4.221, 8.601, 21.683], [2.849, 1.603, 23.144], [8.1, 1.603, 23.145], [2.628, 6.834, 19.082], [6.625, 8.681, 19.119], [0.084, 6.848, 21.392], [8.094, 5.102, 23.159], [4.116, 6.895, 17.587], [6.423, 3.299, 17.549], [6.605, 10.594, 17.262], [6.758, 7.16, 17.103], [9.467, 5.098, 21.684], [2.844, 5.1, 23.154], [0.41, 1.596, 23.203], [3.988, 8.584, 19.472], [2.808, 6.846, 21.196], [9.122, 8.623, 19.58], [8.058, 6.846, 21.198], [5.227, 8.658, 17.664], [8.067, 3.362, 21.198], [0.091, 10.346, 21.384], [9.187, 10.23, 17.41], [4.094, 10.384, 17.62], [1.558, 3.351, 22.776], [8.097, 8.599, 23.149], [1.299, 10.563, 17.312], [5.656, 8.606, 23.213], [3.073, 6.638, 15.657], [0.075, 5.058, 17.89], [3.936, 3.256, 17.637], [1.452, 5.097, 19.405], [4.22, 5.102, 21.683], [6.809, 3.354, 22.78], [5.337, 10.35, 21.392], [1.502, 8.511, 18.857], [6.695, 1.571, 19.385], [9.226, 5.171, 19.563], [9.246, 1.529, 19.446], [3.983, 5.081, 19.485], [9.299, 6.758, 17.51], [0.406, 8.599, 23.208], [7.946, 6.981, 19.06], [5.66, 1.602, 23.206], [9.472, 8.597, 21.68], [5.653, 5.102, 23.212], [7.927, 10.305, 19.106], [4.226, 1.604, 21.68], [2.845, 8.599, 23.151], [6.804, 6.851, 22.784], [5.342, 3.355, 21.391], [7.741, 3.439, 19.148], [5.334, 6.854, 21.397], [2.55, 10.287, 18.992], [2.815, 10.349, 21.195], [5.166, 4.942, 17.776], [10.556, 1.549, 17.824], [4.848, 5.204, 15.789], [1.557, 10.346, 22.776], [2.643, 10.322, 14.134], [8.067, 10.349, 21.196], [2.528, 3.303, 19.107], [0.403, 5.098, 23.21], [9.477, 1.598, 21.678], [6.807, 10.351, 22.778], [3.968, 1.595, 19.565], [10.067, 4.883, 15.776], [1.553, 6.846, 22.78], [6.718, 5.266, 19.1], [5.242, 1.626, 17.984], [1.489, 7.763, 15.108], [9.083, 3.511, 17.706], [8.763, 3.591, 15.833], [8.936, 9.092, 13.845], [0.452, 5.972, 14.125], [9.247, 1.85, 15.833], [2.316, 5.247, 14.671], [0.674, 4.115, 12.279], [8.094, 6.535, 15.969], [7.561, 10.14, 14.601], [6.352, 0.86, 13.814], [0.359, 8.552, 16.841], [1.246, 1.412, 12.572], [5.815, 4.078, 14.696], [8.056, 10.992, 16.123], [10.394, 10.168, 14.228], [1.626, 6.401, 17.257], [4.365, 8.555, 15.378], [9.193, 7.635, 14.995], [1.112, 3.28, 17.583]]}, "run_times": ["melt and quench of 2 cells with the learned potential PET-MAD, 64 runs (164 atoms): 2,656 to 9,174 s each on 4 vCPUs (AMD EPYC, Intel Xeon).", "r²SCAN relaxation, 128 runs (164 atoms): 116 to 869 s each on 16 vCPUs (AMD EPYC, Intel Xeon).", "HSE06 single point, 4 runs (164 atoms): 796 to 1,583 s each on 16 vCPUs (Intel Xeon)."]}